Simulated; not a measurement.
{"subject": "BP with Cd on 3.12% of the B sites (1.3×10²¹ cm⁻³)", "series": ["Dopants on 3.12% of the B sites of BP (1.3×10²¹ cm⁻³)", "Cd on B in BP"], "host": {"name": "BP", "space_group": "F-43m", "conventional_vectors_ang": {"a": [4.536, 0.0, 0.0], "b": [0.0, 4.536, 0.0], "c": [0.0, 0.0, 4.536]}, "about": "Its lattice was relaxed beforehand in our DFT code, with r²SCAN.", "conduction_edge_at": "0.82 of the way from Γ to X", "valence_edge_at": "Γ"}, "cell": {"about": "One neutral dopant in a periodic cell with the undoped lattice, so the dopants form an ordered array, all of them substitutional, with no pairs, clusters or compensating defects. It doesn't show whether so much can be dissolved, or how much of it would be active in a real sample. In particular, one neutral dopant can't form a negative DX centre by taking another's electron.", "formula": "B31P32Cd", "nearest_dopants_apart_ang": 9.1, "vectors_ang": [[9.072, 0.0, 0.0], [0.0, 9.072, 0.0], [0.0, 0.0, 9.072]]}, "structure": {"method": "r²SCAN in VASP 6.6.1 (our patched build), on a k-mesh of 3×3×3, through Γ, with our own optimiser. PBEsol first relaxed 6 starts with no symmetry in a cell of 64 atoms: the dopant on its site, with its neighbours moved out or in, with a bond broken in either of two ways, and shaken. r²SCAN then relaxed the lowest few there, each with the symmetry that it nearly had, and the best once more with no symmetry and a bond stretched. A form with less symmetry is taken only if it's lower by about 0.03 eV. In r²SCAN, a dopant whose valence differs from the replaced atom's began with a moment, and unless one is given lost it, or was lower without it. A hybrid's own relaxation, which wasn't run, might trap a carrier that this leaves free.", "site": "B site, beside 4 P", "point_group": "-43m", "keeps_the_site's_symmetry": true, "dopant's_move_ang": 0.0, "bonds_ang": ["P 2.297", "P 2.297", "P 2.297", "P 2.297"], "the_replaced_atom's_bonds_ang": ["P 1.964", "P 1.964", "P 1.964", "P 1.964"], "atoms_near_the_dopant_ang": ["Cd 0.000 0.000 0.000", "P -1.326 1.326 -1.326", "P -1.326 -1.326 1.326", "P 1.326 1.326 1.326", "P 1.326 -1.326 -1.326", "B 0.006 2.315 2.315", "B -0.006 2.315 -2.315", "B -0.006 -2.315 2.315", "B 0.006 -2.315 -2.315", "B 2.315 0.006 2.315", "B 2.315 -0.006 -2.315", "B 2.315 2.315 0.006", "B 2.315 -2.315 -0.006", "B -2.315 -0.006 2.315", "B -2.315 0.006 -2.315", "B -2.315 2.315 -0.006", "B -2.315 -2.315 0.006", "P -1.132 1.132 3.403", "P -1.132 3.403 1.132", "P -1.132 -3.403 -1.132", "P -1.132 -1.132 -3.403", "P 1.132 1.132 -3.403", "P 1.132 3.403 -1.132", "P 1.132 -3.403 1.132", "P 1.132 -1.132 3.403", "P 3.403 1.132 -1.132", "P 3.403 -1.132 1.132", "P -3.403 1.132 1.132", "P -3.403 -1.132 -1.132"]}, "lattice_strain": {"method": "r²SCAN in VASP 6.6.1 (our patched build): the doped cell's stress, less the undoped cell's and corrected for the plane waves' cutoff and the forces left on its atoms, over the host's stiffness. This is the strain that would free the cell, to first order, averaged over the dopant's orientations. It includes the free carriers' own effect. The bands below are at the undoped lattice, and the gap's further change is the undoped host's under this strain, in r²SCAN.", "known_error": "Against measured lattices, for 17 dopants in Si, Ge, diamond, GaAs, GaSb and two oxides, the median error in the strain over the dopants' density was 0.25 Å³, or 9%, with every sign right, which passed our check. In those oxides, Nb's in SrTiO₃ was 1% too large, and Sn's in In₂O₃ 37% too small. It has no layered host.", "mean_linear_strain_percent": 0.922, "linear_strain_over_the_dopants'_density_ang3": 6.88, "gap's_further_change_eV": 0.038}, "bands": {"method": "Each method is a self-consistent run in VASP 6.6.1 (our patched build) on the structure above, with a Gaussian smearing of 0.08 eV and no spin–orbit coupling. Our own script unfolds its orbitals by projecting them on the host's Bloch states. A doped cell's band edge is where most of the weight of the host's edge state has gone, so the dopant's own states may lie in the gap beyond it. Where the dopant splits degenerate states, an edge or valley is the mean of those that fold onto one k-point of the cell. Changes are from the same cell with no dopant, and an edge's own shift is against the mean potential at the cores of the host's atoms beyond the dopant's neighbours. A share on an atom is that of the weight within all the atoms' spheres. Carriers count as free where over half of their orbital (or 35%, if that gives a whole number of them) lies on the host's few states nearest the edge, or nearly all on its nearest dozen, and the edge itself holds some. Two filled orbitals that share one such state evenly count as one. The plane waves reach 330 eV, with the PAW files B_GW, Cd_GW and P_GW. Levels are from the doped cell's valence edge, and their ranges are over the k-points that were run. The dopant's own are the states with over a quarter of their weight on it, within the energies that were looked at. For these levels, an edge that isn't well defined is taken as the undoped cell's, aligned by the potential at the cores, or, in a cell with no free carriers or partly filled band, as its lowest empty level, if that is higher.", "known_error": "Which of a dopant's carriers are bound, and its own levels, weren't checked against measurements, and one dopant in a cell can't be a mixture of charge states. Mo on 6.25% of In₂O₃'s In sites has no free electrons here in HSE06, though measured Mo-doped films have 2 to 5×10²⁰ cm⁻³. In our tests on F in ZnO and Al in Si, a cutoff of 620 eV with finer grids moved the meta-GGAs' change of gap, Fermi level and mass by at most 1%. For Al in 54 atoms of Si, a finer k-mesh moved HSE06's by 3%, 1% and under 1%. The array's shape matters. For 147 dopants in two shapes of cell, scaled to one concentration, r²SCAN's change of gap differed by a median of 0.012 eV (28% of it), and for one in ten by over 0.04 eV, or more than its own size.", "HSE06, a screened hybrid": {"k_mesh": "2×2×2, shifted off Γ", "spin": "It was run without spin.", "outcome": "The dopant mixes so strongly with the host's valence band that its holes are neither clearly free nor clearly bound, so they are given no number, Fermi level or mass.", "undoped_gap_eV": 1.961, "conduction_edge": {"shift_eV": 0.068, "weight_kept_percent": 93, "on_the_dopant_percent": 2.2}, "valence_edge": {"note": "It isn't well defined, since the dopant spreads its weight over levels that lie well apart.", "split_between": [{"shift_eV": -0.732, "weight_percent": 37}, {"shift_eV": 0.535, "weight_percent": 58}]}, "impurity_bands_in_the_gap": [{"range_at_its_few_k_points_eV": [-0.02, 0.53], "on_the_dopant_percent": 14, "on_its_neighbours_percent": 30, "can_hold_electrons": 4}], "energies_looked_at_eV": [-1.6, 5.5], "notes": ["Its k-mesh is too coarse to give a wide band's mean level or filling, and may part one such band into several entries."]}, "r²SCAN, a meta-GGA": {"k_mesh": "6×6×6, shifted off Γ", "spin": "It was started with a moment, and lost it.", "outcome": "The dopant mixes so strongly with the host's valence band that its holes are neither clearly free nor clearly bound, so they are given no number, Fermi level or mass.", "undoped_gap_eV": 1.411, "conduction_edge": {"shift_eV": 0.074, "weight_kept_percent": 93, "on_the_dopant_percent": 2.1}, "valence_edge": {"note": "It isn't well defined, since the dopant spreads its weight over levels that lie well apart.", "split_between": [{"shift_eV": -0.718, "weight_percent": 37}, {"shift_eV": 0.482, "weight_percent": 59}]}, "impurity_bands_in_the_gap": [{"mean_eV": 0.14, "range_eV": [-0.07, 0.48], "filled_percent": 76, "on_the_dopant_percent": 14, "on_its_neighbours_percent": 30, "can_hold_electrons": 4}], "energies_looked_at_eV": [-1.5, 4.8]}, "TASK, a meta-GGA made for band gaps": {"k_mesh": "6×6×6, shifted off Γ", "spin": "It was started with a moment, and lost it.", "outcome": "The dopant mixes so strongly with the host's valence band that its holes are neither clearly free nor clearly bound, so they are given no number, Fermi level or mass.", "undoped_gap_eV": 1.479, "conduction_edge": {"shift_eV": 0.087, "weight_kept_percent": 93, "on_the_dopant_percent": 2.0, "split_between": [{"shift_eV": 0.07, "weight_percent": 82}, {"shift_eV": 0.22, "weight_percent": 11}]}, "valence_edge": {"note": "It isn't well defined, since the dopant spreads its weight over levels that lie well apart.", "split_between": [{"shift_eV": -0.831, "weight_percent": 32}, {"shift_eV": 0.48, "weight_percent": 63}]}, "impurity_bands_in_the_gap": [{"mean_eV": 0.15, "range_eV": [-0.07, 0.48], "filled_percent": 61, "on_the_dopant_percent": 12, "on_its_neighbours_percent": 27, "can_hold_electrons": 2}], "energies_looked_at_eV": [-1.7, 5.0]}, "LAK, a meta-GGA made for gaps and bonding": {"k_mesh": "6×6×6, shifted off Γ", "spin": "It was started with a moment, and lost it.", "outcome": "The dopant mixes so strongly with the host's valence band that its holes are neither clearly free nor clearly bound, so they are given no number, Fermi level or mass.", "undoped_gap_eV": 1.767, "conduction_edge": {"shift_eV": 0.073, "weight_kept_percent": 93, "on_the_dopant_percent": 2.0, "split_between": [{"shift_eV": 0.061, "weight_percent": 84}, {"shift_eV": 0.185, "weight_percent": 9}]}, "valence_edge": {"note": "It isn't well defined, since the dopant spreads its weight over levels that lie well apart.", "split_between": [{"shift_eV": -0.699, "weight_percent": 40}, {"shift_eV": 0.541, "weight_percent": 56}]}, "impurity_bands_in_the_gap": [{"mean_eV": 0.22, "range_eV": [0.02, 0.54], "filled_percent": 76, "on_the_dopant_percent": 15, "on_its_neighbours_percent": 31, "can_hold_electrons": 4}], "energies_looked_at_eV": [-1.5, 5.1]}}, "run_times": ["PBEsol relaxation of a doped cell in VASP, 6 runs (64 atoms): 188 to 424 s each on 8 vCPUs (AMD EPYC).", "r²SCAN relaxation of a doped cell in VASP, 2 runs (64 atoms): 131 to 549 s each on 16 vCPUs (AMD EPYC, Intel Xeon).", "r²SCAN relaxation of a doped cell in VASP (64 atoms): 664 s on 32 vCPUs (Intel Xeon).", "r²SCAN bands of the doped cell in VASP, 2 runs (64 atoms): 250 to 606 s each on 16 vCPUs (AMD EPYC).", "r²SCAN stress of the doped cell in VASP (64 atoms): 573 s on 16 vCPUs (AMD EPYC).", "r²SCAN stress of the undoped cell in VASP (64 atoms): 683 s on 8 vCPUs (AMD EPYC).", "r²SCAN bands of the undoped cell in VASP (64 atoms): 321 s on 16 vCPUs (AMD EPYC).", "r²SCAN bands of the undoped cell with carriers in a uniform background in VASP (64 atoms): 417 s on 16 vCPUs (Intel Xeon).", "TASK bands of the doped cell in VASP (64 atoms): 818 s on 16 vCPUs (AMD EPYC).", "TASK bands of the undoped cell in VASP (64 atoms): 522 s on 16 vCPUs (AMD EPYC).", "TASK bands of the undoped cell with carriers in a uniform background in VASP (64 atoms): 349 s on 16 vCPUs (AMD EPYC).", "LAK bands of the doped cell in VASP (64 atoms): 608 s on 16 vCPUs (AMD EPYC).", "LAK bands of the undoped cell in VASP (64 atoms): 390 s on 16 vCPUs (AMD EPYC).", "LAK bands of the undoped cell with carriers in a uniform background in VASP (64 atoms): 523 s on 16 vCPUs (AMD EPYC).", "HSE06 bands of the doped cell in VASP (64 atoms): 1,062 s on 32 vCPUs (AMD EPYC).", "HSE06 bands of the undoped cell in VASP (64 atoms): 664 s on 32 vCPUs (AMD EPYC)."]}